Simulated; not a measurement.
{"series": "Reduction of V(V) with n × chloride, at a net charge of 0, to V(IV), with no proton", "what_changes": "the number of ligands, n", "about": "These values are gathered from the members' own records, and the series may have further members that aren't given here. A pair of members is compared in the methods that have both. The methods disagree on it if two put it in opposite orders, each by more than any stated margin, and it's otherwise too close to tell if one is within that margin. Signs are counted likewise. A percentage is null where the mean size is within the margin. Agreement between methods doesn't show that they're right.", "quantities": [{"quantity": "standard potential against the hydrogen electrode, in V, with 12 outer waters", "methods_and_checks": ["Single points in def2-TZVPD and SMD water, with any CCSD(T) in a local approximation (DLPNO) and near its basis limit, on B3LYP-D4's structures and vibrations of the lowest forms that a learned potential proposed, at 25 °C. Any CCSD(T) has ωB97M-V's outer waters. All methods share their arrangements, which scatter by about 6 kJ/mol a solute, so small differences between members may be chance. Against 76 potentials that were measured, or follow from measured constants, ωB97M-V's values with 12 outer waters were 0.20 V off on average (34% of their mean size), with a mean error of +0.12. The other methods' average misses were: PBE0-D3(BJ) 0.19, r²SCAN-D4 0.31, CCSD(T) 0.08 (on 12). Between like-charged cases that differ only in the ion or the ligand, the 104 changes were off by 35% of their measured mean size, and 96% of the 83 of 0.2 V or more had the right sign. Within one oxidation state, the 46 changes were off by 14% of their measured mean size, and 100% of the 35 of 0.2 V or more had the right sign. The check of ωB97M-V, whose marks were 0.3 V, 50% and 85%, was passed."], "members": [{"member": "n = 1", "note": "[VO₂Cl(H₂O)₃] + e⁻ ⇌ [VOCl(OH)₂(H₂O)]⁻ + H₂O.", "ωB97M-V": 0.94, "PBE0-D3(BJ)": 0.94, "r²SCAN-D4": 0.41}, {"member": "n = 2", "note": "[VOCl₂(OH)(H₂O)₂] + e⁻ ⇌ [VOCl₂(OH)(H₂O)]⁻ + H₂O. Its record lists a doubt.", "ωB97M-V": 1.17, "PBE0-D3(BJ)": 1.17, "r²SCAN-D4": 0.52}, {"member": "n = 5", "note": "[VCl₅(H₂O)] + e⁻ ⇌ [VCl₅(H₂O)]⁻. Its record lists a doubt.", "ωB97M-V": 2.73, "PBE0-D3(BJ)": 2.38, "r²SCAN-D4": 1.65}], "agreement": {"margin": 0.05, "all methods": {"on_each_member's_sign": {"agree": 3, "disagree": 0}, "on_each_pair's_order": {"agree": 3, "disagree": 0}}, "PBE0-D3(BJ) against ωB97M-V": {"on_each_member's_sign": {"agree": 3, "disagree": 0}, "on_each_pair's_order": {"agree": 3, "disagree": 0}, "mean_difference": -0.117, "mean_absolute_difference_as_percent_of_the_mean_size": 7.2, "mean_absolute_difference_in_changes_between_members_as_percent_of_their_mean_size": 19.6}, "r²SCAN-D4 against ωB97M-V": {"on_each_member's_sign": {"agree": 3, "disagree": 0}, "on_each_pair's_order": {"agree": 3, "disagree": 0}, "mean_difference": -0.753, "mean_absolute_difference_as_percent_of_the_mean_size": 46.7, "mean_absolute_difference_in_changes_between_members_as_percent_of_their_mean_size": 30.7}}}, {"quantity": "standard potential against the hydrogen electrode, in V, with no outer waters", "methods_and_checks": ["Single points in def2-TZVPD and SMD water, with any CCSD(T) in a local approximation (DLPNO) and near its basis limit, on B3LYP-D4's structures and vibrations of the lowest forms that a learned potential proposed, at 25 °C. Each species' form was chosen by ωB97M-V, allowing for outer waters, and so needn't be its lowest without them, or in another method. Against 76 potentials that were measured, or follow from measured constants, ωB97M-V's values with no outer waters were 0.47 V off on average (83% of their mean size), with a mean error of +0.43. The other methods' average misses were: PBE0-D3(BJ) 0.36, r²SCAN-D4 0.27, LC-ωPBE-D3(BJ) 0.44, CCSD(T) 0.29 (on 12). Between like-charged cases that differ only in the ion or the ligand, the 104 changes were off by 29% of their measured mean size, and 99% of the 83 of 0.2 V or more had the right sign. Within one oxidation state, the 46 changes were off by 18% of their measured mean size, and 100% of the 35 of 0.2 V or more had the right sign. The check of ωB97M-V, whose marks were 0.3 V, 50% and 85%, was missed."], "members": [{"member": "n = 1", "note": "[VO₂Cl(H₂O)₃] + e⁻ ⇌ [VOCl(OH)₂(H₂O)]⁻ + H₂O.", "ωB97M-V": 1.02, "PBE0-D3(BJ)": 0.79, "r²SCAN-D4": 0.27, "LC-ωPBE-D3(BJ)": 0.87}, {"member": "n = 2", "note": "[VOCl₂(OH)(H₂O)₂] + e⁻ ⇌ [VOCl₂(OH)(H₂O)]⁻ + H₂O. Its record lists a doubt.", "ωB97M-V": 1.39, "PBE0-D3(BJ)": 1.11, "r²SCAN-D4": 0.57, "LC-ωPBE-D3(BJ)": 1.28}, {"member": "n = 5", "note": "[VCl₅(H₂O)] + e⁻ ⇌ [VCl₅(H₂O)]⁻. Its record lists a doubt.", "ωB97M-V": 2.89, "PBE0-D3(BJ)": 2.35, "r²SCAN-D4": 1.73, "LC-ωPBE-D3(BJ)": 2.89}], "agreement": {"margin": 0.05, "all methods": {"on_each_member's_sign": {"agree": 3, "disagree": 0}, "on_each_pair's_order": {"agree": 3, "disagree": 0}}, "PBE0-D3(BJ) against ωB97M-V": {"on_each_member's_sign": {"agree": 3, "disagree": 0}, "on_each_pair's_order": {"agree": 3, "disagree": 0}, "mean_difference": -0.35, "mean_absolute_difference_as_percent_of_the_mean_size": 19.8, "mean_absolute_difference_in_changes_between_members_as_percent_of_their_mean_size": 16.6}, "r²SCAN-D4 against ωB97M-V": {"on_each_member's_sign": {"agree": 3, "disagree": 0}, "on_each_pair's_order": {"agree": 3, "disagree": 0}, "mean_difference": -0.91, "mean_absolute_difference_as_percent_of_the_mean_size": 51.5, "mean_absolute_difference_in_changes_between_members_as_percent_of_their_mean_size": 21.9}, "LC-ωPBE-D3(BJ) against ωB97M-V": {"on_each_member's_sign": {"agree": 3, "disagree": 0}, "on_each_pair's_order": {"agree": 3, "disagree": 0}, "mean_difference": -0.0867, "mean_absolute_difference_as_percent_of_the_mean_size": 4.9, "mean_absolute_difference_in_changes_between_members_as_percent_of_their_mean_size": 8.0}}}]}